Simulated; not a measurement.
{"formula": "TiVN", "space_group": "P2_1/c", "property": "Bader charges", "method": {"name": "r²SCAN, with Bader's analysis of the density", "program": "our DFT code", "known_error": "In our tests on over 100 crystals, our DFT code's and VASP's mean charges of an element differed by 0.01 e in the median, and by about 0.3 e at most, in perchlorates, where our DFT code's match a calculation with all the electrons."}, "notes": ["A Bader charge is not an oxidation state: in a salt it's usually smaller, and in an alloy it also counts how the atoms share the space.", "Our own script averages the atoms' charges, and gives any maximum of the density on a bond between two like atoms of a non-metal or metalloid to those atoms.", "Electrons between the atoms, as in an electride, count as an atom's unless the density has a maximum there."], "structure": {"cell": {"a": 5.005, "b": 4.603, "c": 5.818, "beta": 90.2}, "sites": [["Ti", "4e", 0.0829, 0.2475, 0.1266], ["V", "4e", 0.4203, 0.7402, 0.1145], ["N", "4e", 0.2616, 0.5039, 0.3744]], "relaxed_in": "r²SCAN", "starting_structure": "a calculated one from the Alexandria database"}, "values": {"mean_charges_e": {"Ti": 1.12, "V": 0.74, "N": -1.86}, "mean_basin_volumes_Å3": {"Ti": 11.0, "V": 12.1, "N": 10.5}}, "ground_state": {"method": "r²SCAN", "program": "our DFT code", "energy_above_hull_meV_per_atom": 97, "magnetic_order": "none"}, "notes_on_the_results": {"notes": ["The remaining notes are on the crystal's structure and ground state.", "The crystal lies 97 meV per atom above another structure of this formula, one from our own calculations in space group P4/nmm."]}, "run_times": {"this_property": ["Our DFT code, r²SCAN single point with Bader charges (12 atoms, 672 k-points): 23 s on 16 vCPUs (Intel Xeon)."]}}